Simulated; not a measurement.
{"formula": "TaRuRhAl", "space_group": "F-43m", "property": "orbital make-up of the electronic states", "method": {"name": "r²SCAN, with Löwdin's projections of the states", "program": "our DFT code", "known_error": "In our tests on 61 crystals, our DFT code and VASP agreed within 0.05 eV on a centre and 1 point on a share nine times in ten, but another choice of orbitals often changes a share by 10 to 60% of itself, and typically moves a centre by 0.1 eV, or by 0.3 for an early metal's d and 0.7 for a metal's p."}, "notes": ["Our DFT code projects the states on free atoms' orbitals, made orthogonal by Löwdin's method, and our own script averages over energy, so counts and shares are approximate.", "A shell's centre is the mean energy of the middle 80% of its filled states, over all its element's atoms, and its marks are the means around their 10% and 90% points. Its count includes its share of the bonds, so a formally empty shell has one too.", "Energies are from the Fermi level, and states are counted down to −12 eV, or −17 for Ta 5d and Al 3p. A shell may have gaps between its marks, so its centre is a mean and needn't be a level. Weight in a distant band can pull a mark far out, and the centre too.", "Densities of states are of both spins, and are converged to about 5%, except beside narrow peaks and in dips. Those at the Fermi level are averaged over about 0.1 eV, so beside a steep edge they take in its tail.", "The rest of the states lies in shells that aren't named, such as most elements' outer s, or in no orbital, as between the atoms. Most metals' empty p shells aren't projected on, so their neighbours' counts and shares take in part of that weight.", "These states are calculated without spin–orbit coupling, which would split Ta 5d.", "The remaining notes are on the crystal's structure and ground state.", "The magnetic orders were compared without spin–orbit coupling, which is strong on Rh, and can change which is lowest."], "caution": "The crystal's structure or ground state is in some doubt; see the notes after the results.", "structure": {"cell": {"a": 6.175}, "sites": [["Ta", "4a", 0, 0, 0], ["Ru", "4c", 0.25, 0.25, 0.25], ["Rh", "4d", 0.75, 0.75, 0.75], ["Al", "4b", 0.5, 0.5, 0.5]], "relaxed_in": "r²SCAN", "starting_structure": "a calculated one from the Alexandria database"}, "values": {"filled_shells": {"Ta 5d": {"electrons_per_atom": 3.7, "centre_eV": -4.05, "lower_mark_eV": -6.4, "upper_mark_eV": -1.5}, "Ru 4d": {"electrons_per_atom": 7.5, "centre_eV": -3.39, "lower_mark_eV": -5.7, "upper_mark_eV": -1.8}, "Rh 4d": {"electrons_per_atom": 8.3, "centre_eV": -4.03, "lower_mark_eV": -5.8, "upper_mark_eV": -1.9}, "Al 3p": {"electrons_per_atom": 2.2, "centre_eV": -4.45, "lower_mark_eV": -6.8, "upper_mark_eV": -1.7}}, "states_at_the_fermi_level_per_eV_per_atom": 0.6, "mean_states_per_eV_per_atom_in_ranges_from_the_fermi_level": {"−1.5 to 0 eV": 0.2, "−0.3 to 0 eV": 0.56, "0 to 0.3 eV": 0.8, "0 to 1.5 eV": 0.84}, "shares_at_the_fermi_level_percent": {"Rh 4d": 31, "Ta 5d": 27, "Ru 4d": 27, "Al 3p": 9, "the rest": 6}, "states_at_the_fermi_level_per_eV_per_atom_of_its_element": {"Ta 5d": 0.66, "Ru 4d": 0.65, "Rh 4d": 0.75, "Al 3p": 0.21}}, "ground_state": {"method": "r²SCAN", "program": "our DFT code", "energy_above_hull_meV_per_atom": 100, "magnetic_order": "ferromagnetic", "kind_of_order_is_decided_in_this_method": false}, "notes_on_the_results": {"notes": ["Within 1.5 eV of the Fermi level the density of states, per eV and atom and averaged over about 0.1 eV, is highest (1.13) at +0.35 eV. Within 1.5 eV of the Fermi level it is lowest (0.026) at −0.95 eV.", "The remaining notes are on the crystal's structure and ground state.", "The search of magnetic orders also led to another form, with space group I-4m2 and 14.68 Å³ per atom, which is 26 meV per atom lower, and which the energy above the hull doesn't count.", "The magnetic order is undecided, since the lowest states are too close to rank with confidence. DFT often gives a metal weak moments that the real one lacks, so this one's may not be real."]}, "run_times": {"this_property": ["Our DFT code, r²SCAN single point with density of states (4 atoms, 10×10×10 k-mesh, 18×18×18 k-mesh for the density of states, spin-polarised): 40 s on 4 vCPUs (AMD EPYC)."]}}